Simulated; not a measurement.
{"subject": "Diffusion of one H adatom on bare rutile TiO₂(110)", "series": ["Adatoms on bare rutile TiO₂(110), in which the adatom changes", "H adatoms on bare faces of compounds and semiconductors, in which the substrate changes"], "substrate": "The cell has Ti₃₆H₁₂O₇₈ and one adatom, in 10.97 × 10.97 Å at 72°, and is 25.6 Å high. The slab was cut from the bulk crystal, with 3 trilayers, of which the lowest is held. Its back has split water, which stands in for the crystal below. Its lattice constants are r²SCAN+rVV10's. Binding on this face swings with the number of layers. On the bare slab, split water is bound about 0.1 eV (8%) more strongly than the mean for six and seven layers, and NH₃ within 2% of it. The slab's highest filled level lies in its lower half, about 0.3 eV inside the upper half's gap. The clean slab was relaxed in each semilocal method, also from one random shake, which found nothing lower by over 0.02 eV.", "method": {"r²SCAN+rVV10": "Plane-wave PAW in the DFT code, with a cutoff of 570 eV (the middle of a smooth one), 2 × 2 k-points centred on Γ, Gaussian smearing of 0.01 eV extrapolated to zero, and a dipole correction. Spin is collinear, with a free moment. Each site and saddle is converged to 0.03 eV/Å on DFT's own forces, and each saddle's DFT curvature along its path is negative or nearly zero, unless a doubt says otherwise. Forces had an SCF tolerance of 1e-6 eV an atom, which is looser than the default. Each energy had the default, and the program's search for lower electronic states.", "rev-vdW-DF2": "Converged in the same way in the same cell, with a cutoff of 510 eV. r²SCAN+rVV10's points didn't give its barriers, so it had a search of its own, from those paths.", "PBEsol": "Converged in the same way in the same cell, with a cutoff of 510 eV. r²SCAN+rVV10's points didn't give its barriers, so it had a search of its own, from those paths.", "HSE06+D3(BJ)": "Single points on r²SCAN+rVV10's structures, at 510 eV, with the search for lower electronic states. D3 has its published weights, under which its coefficients can jump along a path, so the barriers are HSE06's without it. Only each route's highest saddle was repeated.", "search": "The learned potential PET-MAD-S v1.6.0, corrected to this case's 66 r²SCAN+rVV10 points, proposed the structures. From 16 unlike places it found 4 sites and traced 10 paths between sites. Exchange with the surface's atoms isn't covered. Every energy here is DFT's, but which sites a saddle joins, and the stability of each point in other directions, rest on that corrected potential. Routes that stop at a minimum beneath the surface weren't sought.", "left_out": "The energies have no zero-point or thermal part, and no spin–orbit coupling. The cell is neutral, and the surface has no defects but those named."}, "known_errors": ["Against 87 measured barriers on flat faces, mostly of metals, r²SCAN+rVV10's median error is 26% (0.08 eV), more often too high than too low, which misses our mark of 20%. Between cases that share an adatom or a substrate and differ by over 0.1 eV, it has the right order in 169 of 186 pairs, with a mean error of 47% of the mean difference. The measurements have errors too, and those of different laboratories sometimes differ severalfold. Only 9 of them aren't on metals (Ge(001), Si(001), TiO2(110), graphene), and there the median error is 31% (0.09 eV), or 26% in PBEsol.", "Against 26 measured adsorption energies of metal atoms, nearly all on metals, r²SCAN+rVV10's median error is 26% (0.53 eV; always guessing the measured median gives 15%), and it binds too strongly in 21. That misses our mark of 10%.", "A harder search from other starts, begun on another potential, was made for 19 random cases of this sort (4 slower ones, on the less symmetric faces above all, had not ended, and may do worse). It changed 1 of 18 barriers by over 0.03 eV (+0.12 eV), and 3 more had a value in only one of the searches. Rearranged structures are only met by chance, and it met one over 0.1 eV below the usual search's lowest in 4 of those cases. In one its lowest site was 0.1 eV (3%) lower.", "Thicker or wider slabs of this sort weren't tried with an adatom."], "meanings": "An adsorption energy is from the clean slab and the free atom, and is negative where the atom binds. A barrier for hopping is the highest saddle on the lowest route that was found from the adatom's lowest site to a copy of it, less that site's energy. A structure counts as rearranged, and not as a site, if an atom of the slab has left its place, or if the adatom lies over 2 Å below where it would touch the slab from above (by covalent radii).", "doubts": ["Some of these results are doubtful; see the notes after them."], "energies_eV": {"barrier for hopping, in the easiest direction": {"r²SCAN+rVV10": 1.18, "rev-vdW-DF2": 1.103, "PBEsol": 0.944, "HSE06": 1.261}, "barrier for hopping, in any other direction": {"r²SCAN+rVV10": 2.336, "rev-vdW-DF2": 2.18, "PBEsol": 2.022, "HSE06": 2.252}, "adsorption energy": {"r²SCAN+rVV10": -2.681, "rev-vdW-DF2": -2.761, "PBEsol": -2.796, "HSE06+D3(BJ)": -2.402}}, "agreement_between_methods": ["The barrier for hopping spans 0.317 eV among these 4 methods, or 28% of their mean size.", "The adsorption energy spans 0.394 eV among these 4 methods, or 15% of their mean size.", "They agree on the sign of each energy that more than one of them gives."], "rates_per_second": {"about": "At 25, 100, 250 and 400 °C, for crossing one copy of that saddle from the site that its barrier counts from, by transition-state theory with no tunnelling or recrossing. The prefactors haven't been checked against measurements, and an error of 0.1 eV in a barrier changes a rate 49-fold at 25 °C and 5.6-fold at 400 °C.", "hopping, in the easiest direction": {"prefactor": "6.2e12, 7.8e12, 1.1e13, 1.4e13 (assumed to be kT/h, so these rates may be tenfold off or more)", "r²SCAN+rVV10": "7.0e-8, 9.0e-4, 4.7e1, 2.1e4", "rev-vdW-DF2": "1.4e-6, 9.9e-3, 2.6e2, 7.7e4", "PBEsol": "6.9e-4, 1.4e0, 8.8e3, 1.2e6", "HSE06": "3.0e-9, 7.2e-5, 7.8e0, 5.1e3", "fastest_over_slowest": "2.3e5, 1.9e4, 1.1e3, 2.4e2"}, "hopping, in any other direction": {"prefactor": "6.2e12, 7.8e12, 1.1e13, 1.4e13 (assumed to be kT/h, so these rates may be tenfold off or more)", "r²SCAN+rVV10": "2.0e-27, 2.2e-19, 3.4e-10, 4.5e-5", "rev-vdW-DF2": "8.8e-25, 2.8e-17, 1.1e-8, 6.7e-4", "PBEsol": "4.1e-22, 3.8e-15, 3.6e-7, 1.0e-2", "HSE06": "5.3e-26, 3.0e-18, 2.2e-9, 1.9e-4", "fastest_over_slowest": "2.0e5, 1.7e4, 1.1e3, 2.2e2"}}, "routes_in_r²SCAN+rVV10": {"barrier for hopping, in the easiest direction": "The route runs along the [001] rows. On the corrected potential the route has 2 moves, of 2.6 and 2.6 Å, and advances by (2.4, 1.7) Å.", "barrier for hopping, in any other direction": "The route runs across the [001] rows. On the corrected potential the route has 3 moves, of 2.6, 2.7 and 2.5 Å, and advances by (3.8, -5.2) Å."}, "sites_and_saddles_in_r²SCAN+rVV10": {"lowest site": {"nearest_neighbours_A": "1 O at 0.96", "height_over_the_clean_slab's_outermost_atom_A": 0.98, "most_displaced_atom_of_the_slab": "Ti, by 0.18 Å", "adatom's_Bader_charge_e": 0.61, "adatom's_Hirshfeld_moment_muB": 0.0, "cell's_moment_muB": 0.5, "atoms_around_the_adatom_A": "H 0.00 0.00 0.00; O 0.04 -0.05 -0.96; Ti 1.33 0.90 -2.18; Ti -1.26 -0.99 -2.18; O 2.41 1.69 -1.00; O -2.34 -1.78 -1.00; O 0.04 2.45 -2.10; O -2.35 0.70 -2.10; O 0.03 -2.55 -2.10; O 2.42 -0.80 -2.10; O 0.04 -0.05 -3.51; Ti -1.87 2.55 -2.43; Ti 1.94 -2.64 -2.43"}, "saddle of the hop in the easiest direction": {"energy_over_the_lowest_site_eV": 1.18, "nearest_neighbours_A": "1 O at 1.14, 1 O at 1.33, 1 Ti at 2.05", "height_over_the_clean_slab's_outermost_atom_A": -0.2, "most_displaced_atom_of_the_slab": "O, by 0.29 Å", "adatom's_Bader_charge_e": 0.62, "adatom's_Hirshfeld_moment_muB": 0.0, "cell's_moment_muB": 0.5, "adatom's_rough_share_of_the_motion_along_the_path": 0.66, "atoms_around_the_adatom_A": "H 0.00 0.00 0.00; O -0.09 -0.93 -0.65; O -0.17 1.31 0.16; Ti -1.61 0.77 -1.02; Ti 1.80 -1.15 -1.25; O 2.18 0.75 -0.93; O -2.61 -0.19 0.15; Ti 0.98 2.37 -0.88; O -0.26 1.55 -2.37; Ti -0.71 -2.82 -1.19; O 1.22 -2.96 -0.95; O -2.57 -0.22 -2.36; O -2.63 2.33 -0.88; O 1.69 -1.07 -3.03; O -2.60 -2.72 -0.87; O 2.13 3.26 0.19; O 3.65 -1.20 -0.90; Ti -3.82 -1.10 -0.86; O -0.24 4.00 -0.88; O -0.71 -2.76 -2.98"}, "saddle of the hop in another direction": {"energy_over_the_lowest_site_eV": 2.336, "nearest_neighbours_A": "2 O at 1.24, 2 Ti at 1.98", "height_over_the_clean_slab's_outermost_atom_A": -0.33, "most_displaced_atom_of_the_slab": "O, by 0.29 Å", "adatom's_Bader_charge_e": 0.57, "adatom's_Hirshfeld_moment_muB": 0.0, "cell's_moment_muB": 1.0, "highest_filled_and_lowest_empty_level_at_the_sampled_k_points_from_the_vacuum_eV": {"HSE06+D3(BJ)": [-5.28, -5.01]}, "adatom's_rough_share_of_the_motion_along_the_path": 0.71, "atoms_around_the_adatom_A": "H 0.00 0.00 0.00; O -0.66 0.91 -0.52; O 0.66 -0.90 -0.52; Ti 1.30 0.96 -1.14; Ti -1.31 -0.95 -1.14; O -1.19 -0.86 -2.92; O 1.18 0.88 -2.92; Ti 1.91 -2.61 -0.69; Ti -1.91 2.61 -0.69; O 1.69 2.76 -0.77; O 3.14 0.78 -0.78; O -3.14 -0.77 -0.77; O -1.69 -2.76 -0.78; O 3.11 -1.74 0.35; O 0.71 -3.49 0.35; O -0.72 3.50 0.35; O -3.12 1.74 0.35; O -0.71 3.42 -2.19; O -3.05 1.70 -2.19; O 3.05 -1.71 -2.19; O 0.71 -3.42 -2.19"}, "other site 1": {"energy_over_the_lowest_site_eV": 0.86, "nearest_neighbours_A": "1 O at 0.97", "height_over_the_clean_slab's_outermost_atom_A": 0.13, "most_displaced_atom_of_the_slab": "O, by 0.28 Å", "adatom's_Bader_charge_e": 0.61, "adatom's_Hirshfeld_moment_muB": 0.0, "cell's_moment_muB": 0.3, "atoms_around_the_adatom_A": "H 0.00 0.00 0.00; O 0.08 -0.10 -0.96; O -2.30 0.69 -0.14; O 0.04 2.40 -0.14; Ti -1.21 1.66 -1.26; Ti -0.40 -2.08 -1.57; Ti 2.11 -0.24 -1.57; O 1.50 -2.05 -1.24; O -2.28 -1.85 -1.21; O 2.46 1.62 -1.21; O -2.28 0.66 -2.68; O 0.06 2.37 -2.68; Ti -3.48 -0.21 -1.20; Ti 1.26 3.26 -1.20; O -0.41 -1.91 -3.34; O 1.95 -0.19 -3.34; O -0.87 -3.84 -1.27; O 3.93 -0.33 -1.27; O -2.34 3.20 -1.23"}}, "in_the_other_searches": {"rev-vdW-DF2": {"lowest site": {"nearest_neighbours_A": "1 O at 0.97", "size_of_the_adatom's_moment_muB": 0.0}, "saddle of the easiest hop": {"nearest_neighbours_A": "1 O at 1.15, 1 O at 1.33, 1 Ti at 2.07", "size_of_the_adatom's_moment_muB": 0.0}}, "PBEsol": {"lowest site": {"nearest_neighbours_A": "1 O at 0.97", "size_of_the_adatom's_moment_muB": 0.0}, "saddle of the easiest hop": {"nearest_neighbours_A": "1 O at 1.13, 1 O at 1.35, 1 Ti at 2.07, 1 Ti at 2.48", "size_of_the_adatom's_moment_muB": 0.0}}}, "clean_surface": {"band_edges_on_a_Γ_centred_2x2_mesh_from_the_vacuum_eV": {"r²SCAN+rVV10": [-7.53, -5.3], "HSE06+D3(BJ)": [-8.27, -4.88]}, "the_same_at_the_k_points_of_the_adatom's_runs,_which_can_miss_the_edges": {"r²SCAN+rVV10": [-7.53, -5.3], "HSE06+D3(BJ)": [-8.27, -4.88]}}, "free_atom": {"moment_muB": {"r²SCAN+rVV10": 1.0, "rev-vdW-DF2": 1.0, "PBEsol": 1.0, "HSE06+D3(BJ)": 1.0}}, "notes_on_the_results": {"doubts": ["In r²SCAN+rVV10 the lowest site, saddle of the hop in the easiest direction, saddle of the hop in another direction and other site 1 have partly filled or nearly touching levels, so the energy and moment there may depend on the cell and the k-mesh, and no polaron was sought.", "For the saddle of the hop in the easiest direction, the program warned in HSE06+D3(BJ) of changed filling.", "For the lowest site and saddle of the hop in the easiest direction, the program warned in HSE06+D3(BJ) of excitonic instability.", "For the saddle of the hop in the easiest direction, the program warned in HSE06+D3(BJ) that the state's uneven filling of the k-points may be an artefact of exact exchange.", "In HSE06+D3(BJ) the lowest site and saddle of the hop in the easiest direction have partly filled or nearly touching levels, so the energy and moment there may depend on the cell and the k-mesh, and no polaron was sought."]}, "run_times": ["r²SCAN+rVV10 relaxation of a clean slab (126 atoms): 224 s on 16 vCPUs (AMD EPYC).", "search for sites and paths on the learned potential PET-MAD-S v1.6.0 (127 atoms): 688 s on 8 vCPUs (AMD EPYC).", "r²SCAN+rVV10 single points that steer the search in the DFT code, 7 runs (127 atoms): 162 to 308 s each on 16 vCPUs (AMD EPYC).", "search for sites and paths on the learned potential PET-MAD-S v1.6.0, corrected to the DFT points so far, 15 runs (127 atoms): 431 to 3,904 s each on 8 vCPUs (AMD EPYC, Intel Xeon).", "r²SCAN+rVV10 points that settle a minimum, and its search for lower states, in the DFT code, 3 runs (127 atoms): 414 to 792 s each on 16 vCPUs (AMD EPYC).", "r²SCAN+rVV10 points that settle a saddle, and its search for lower states, in the DFT code, 6 runs (127 atoms): 497 to 2,137 s each on 16 vCPUs (AMD EPYC).", "r²SCAN+rVV10 single point of a clean slab, with the search for lower states, in the DFT code (126 atoms): 165 s on 16 vCPUs (AMD EPYC).", "r²SCAN+rVV10 states of a free atom in the DFT code (1 atoms): 39 s on 8 vCPUs (AMD EPYC).", "r²SCAN+rVV10 single point of a clean slab, for its band edges, in the DFT code (126 atoms): 7 s on one H200.", "r²SCAN+rVV10 single points for the adatom's vibrations in the DFT code, 3 runs (127 atoms): 272 to 318 s each on 16 vCPUs (AMD EPYC).", "rev-vdW-DF2 relaxation of a clean slab, 2 runs (126 atoms): 96 to 122 s each on 16 vCPUs (AMD EPYC).", "rev-vdW-DF2 single point of a clean slab, with the search for lower states, in the DFT code (126 atoms): 96 s on 16 vCPUs (AMD EPYC).", "rev-vdW-DF2 states of a free atom in the DFT code (1 atoms): 23 s on 8 vCPUs (AMD EPYC).", "rev-vdW-DF2 points that settle a minimum, and its search for lower states, in the DFT code, 2 runs (127 atoms): 319 to 350 s each on 16 vCPUs (AMD EPYC).", "rev-vdW-DF2 points that settle a saddle, and its search for lower states, in the DFT code, 7 runs (127 atoms): 293 to 841 s each on 16 vCPUs (AMD EPYC).", "rev-vdW-DF2 single points that steer the search in the DFT code, 8 runs (127 atoms): 132 to 264 s each on 16 vCPUs (AMD EPYC).", "PBEsol relaxation of a clean slab, 2 runs (126 atoms): 41 to 105 s each on 16 vCPUs (AMD EPYC).", "PBEsol single point of a clean slab, with the search for lower states, in the DFT code (126 atoms): 71 s on 16 vCPUs (AMD EPYC).", "PBEsol states of a free atom in the DFT code (1 atoms): 8 s on 8 vCPUs (AMD EPYC).", "PBEsol points that settle a minimum, and its search for lower states, in the DFT code, 2 runs (127 atoms): 287 to 358 s each on 16 vCPUs (AMD EPYC).", "PBEsol points that settle a saddle, and its search for lower states, in the DFT code, 6 runs (127 atoms): 333 to 1,399 s each on 16 vCPUs (AMD EPYC).", "PBEsol single points that steer the search in the DFT code, 7 runs (127 atoms): 77 to 182 s each on 16 vCPUs (AMD EPYC).", "HSE06+D3(BJ) single point of a clean slab, with the search for lower states, in the DFT code (126 atoms): 57 s on one H200.", "HSE06+D3(BJ) states of a free atom in the DFT code (1 atoms): 17 s on 8 vCPUs (AMD EPYC).", "HSE06+D3(BJ) single point of a clean slab, for its band edges, in the DFT code (126 atoms): 9 s on one H200.", "HSE06+D3(BJ) single points, with the search for lower states, in the DFT code (127 atoms): 467 s on one H200."]}